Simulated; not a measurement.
{"formula": "Ni3MnCr2(PO4)6", "space_group": "R3", "property": "magnetic ground state among collinear orders", "method": {"name": "r²SCAN+U (U = 2.4 eV on Ni, 1.7 eV on Mn and 1 eV on Cr)", "program": "dft", "known_error": "On oxides and halides with a U in our tests, it told rightly whether a magnet has a net moment or is an antiferromagnet in 158 of 184, missed measured ordered moments by 0.3 μB on average, and gave an order to 10 of 11 that really have none. Its competing phases and elements may have used any of our builds. Put on one zero, their energies agreed within 0.13 meV per atom in nine of ten, but about one magnetic run in fifty ended in another state."}, "notes": ["The moments are spins alone, and a site's is that within a sphere whose radius is about 0.4 of its atom's shortest bond.", "A label such as Ni1 counts that element's sites, in the structure's order.", "In our tests on oxides, the gap in r²SCAN with a U missed measured ones by 0.5 eV on average, and was about as often too wide as too narrow."], "caution": "Some of these results are doubtful; see the notes after them.", "structure": {"cell": {"a": 8.467, "c": 19.877}, "sites": [["Ni", "3a", 0, 0, 0], ["Ni", "3a", 0, 0, 0.2193], ["Ni", "3a", 0, 0, 0.5037], ["Mn", "3a", 0, 0, 0.7179], ["Cr", "3a", 0, 0, 0.3622], ["Cr", "3a", 0, 0, 0.8598], ["P", "9b", 0.0008, 0.7024, 0.1084], ["P", "9b", 0.042, 0.3714, 0.2773], ["O", "9b", 0.0144, 0.1975, 0.6737], ["O", "9b", 0.0065, 0.8318, 0.4325], ["O", "9b", 0.0007, 0.797, 0.1723], ["O", "9b", 0.0126, 0.8411, 0.7855], ["O", "9b", 0.1326, 0.6709, 0.7123], ["O", "9b", 0.1658, 0.4482, 0.2169], ["O", "9b", 0.1579, 0.4919, 0.9602], ["O", "9b", 0.1708, 0.4747, 0.5941]], "relaxed_in": "r²SCAN+U (U = 2.4 eV on Ni, 1.7 eV on Mn and 1 eV on Cr)", "starting_structure": "a calculated one from the Alexandria database"}, "values": {"magnetic_order": "ferrimagnetic", "kind_of_order_is_decided_in_this_method": false, "net_moment_μB_per_formula_unit": 1.0, "magnetisation_T": 0.028, "site_moments_μB": {"Ni1": 1.77, "Ni2": 1.79, "Ni3": -1.42, "Mn": 2.52, "Cr1": -2.47, "Cr2": -2.5, "O1": 0.05, "O3": 0.13, "O5": 0.09, "O6": 0.11, "O7": 0.05, "O8": 0.04}, "list_of_orders": [{"order": "parallel spins", "energy_meV_per_magnetic_atom": 0}, {"order": "spins opposed in all of the Cr2–Ni1 pairs at 2.79 Å, none of the Cr1–Ni3 pairs at 2.81 Å, all of the Cr2–Mn pairs at 2.83 Å, none of the Cr1–Ni2 pairs at 2.84 Å and none of the Ni1–Ni2 pairs at 4.34 Å", "energy_meV_per_magnetic_atom": 1.0}, {"order": "Mn opposed to Ni and Cr (spins opposed in none of the Cr2–Ni1 pairs at 2.79 Å, none of the Cr1–Ni3 pairs at 2.81 Å, all of the Cr2–Mn pairs at 2.83 Å, none of the Cr1–Ni2 pairs at 2.84 Å and none of the Ni1–Ni2 pairs at 4.34 Å)", "energy_meV_per_magnetic_atom": 3.0}, {"order": "the ground state's order (spins opposed in all of the Cr2–Ni1 pairs at 2.79 Å, none of the Cr1–Ni3 pairs at 2.81 Å, all of the Cr2–Mn pairs at 2.83 Å, all of the Cr1–Ni2 pairs at 2.84 Å and none of the Ni1–Ni2 pairs at 4.34 Å)", "energy_meV_per_magnetic_atom": 3.4}, {"order": "Cr opposed to Ni and Mn (spins opposed in all of the Cr2–Ni1 pairs at 2.79 Å, all of the Cr1–Ni3 pairs at 2.81 Å, all of the Cr2–Mn pairs at 2.83 Å, all of the Cr1–Ni2 pairs at 2.84 Å and none of the Ni1–Ni2 pairs at 4.34 Å)", "energy_meV_per_magnetic_atom": 8.0}, {"order": "Mn and Cr opposed to Ni (spins opposed in all of the Cr2–Ni1 pairs at 2.79 Å, all of the Cr1–Ni3 pairs at 2.81 Å, none of the Cr2–Mn pairs at 2.83 Å, all of the Cr1–Ni2 pairs at 2.84 Å and none of the Ni1–Ni2 pairs at 4.34 Å)", "energy_meV_per_magnetic_atom": 15.5}]}, "ground_state": {"method": "r²SCAN+U", "program": "dft", "energy_above_hull_meV_per_atom": 119}, "notes_on_the_results": {"notes": ["By their coarse meshes of k-points, the list's energies can be several meV off.", "The magnetic order is undecided, since the lowest states are too close to rank with confidence. One of them has a net moment of 13.0 μB per formula unit, and the values are for another. Spins are opposed in all of the Cr2–Ni1 pairs at 2.79 Å and in none of the Cr1–Ni3 pairs at 2.81 Å.", "This is the lowest state found from 53 collinear starts. The list's distances and energies, per Ni or Mn or Cr atom, are from rougher runs with fewer k-points, on the structure relaxed from parallel spins. With the two compared states relaxed and with the full k-points, this state lies 1.1 meV per Ni or Mn or Cr atom below parallel spins. The list leaves out further states, from +5.2 up.", "The electrons with a U may settle in several states, and this is the lowest that a search found in this cell."]}}